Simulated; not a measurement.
{"formula": "ZrTi5Zn6", "space_group": "Immm", "property": "relaxed structure and formation energy", "method": {"name": "r²SCAN", "program": "dft", "known_error": "On alloys and other crystals with few anions or none in our tests, it missed measured formation enthalpies by 0.05 eV per atom and volumes by 1.5% on average. Its competing phases and elements may have used any of our builds. Put on one zero, their energies agreed within 0.13 meV per atom in nine of ten, but about one magnetic run in fifty ended in another state."}, "notes": ["A learned potential took the relaxation's first steps, and DFT finished it. No distortion of lower symmetry was looked for, except any that an order of spins or orbitals brings, so the crystal may be unstable against one.", "The hull is built from a list of measured and predicted phases of these elements, in the same method. Most of those were relaxed by a learned potential and then loosely by DFT, which in a few left the potential's cell as it was.", "In our tests the cohesive energies of 22 transition metals missed by 0.4 eV per atom on average, and a compound carries its elements' errors in proportion.", "The states at the Fermi level are averaged over about 0.1 eV.", "A label such as Ti1 counts that element's sites, in the structure's order.", "The formation energy is relative to ω-Zr (lower in r²SCAN than its usual form), ω-Ti (lower in r²SCAN than its usual form) and hcp Zn.", "Our list of phases has no other structure of this formula, so none was compared."], "caution": "Some of these results are doubtful; see the notes after them.", "structure": {"cell": {"a": 4.466, "b": 6.358, "c": 13.355}, "sites": [["Zr", "2a", 0, 0, 0], ["Ti", "2d", 0.5, 0, 0.5], ["Ti", "4i", 0, 0, 0.3289], ["Ti", "4j", 0.5, 0, 0.1611], ["Zn", "4h", 0, 0.2268, 0.5], ["Zn", "8l", 0, 0.2616, 0.1708]], "relaxed_in": "r²SCAN", "before_relaxation": {"source": "a calculated one from the Alexandria database", "space_group": "Immm", "cell": {"a": 4.5, "b": 6.36, "c": 13.481}, "sites": [["Zr", "2a", 0, 0, 0], ["Ti", "2d", 0.5, 0, 0.5], ["Ti", "4i", 0, 0, 0.331], ["Ti", "4j", 0.5, 0, 0.1621], ["Zn", "4h", 0, 0.231, 0.5], ["Zn", "8l", 0, 0.2594, 0.1715]]}}, "values": {"formation_energy_eV_per_atom": -0.235, "energy_above_hull_meV_per_atom": 38, "cohesive_energy_eV_per_atom": 3.4, "band_gap_eV": 0.0, "states_at_fermi_level_per_eV_per_atom": 0.27, "unenhanced_sommerfeld_coefficient_mJ_per_K2_per_mol_of_atoms": 0.63, "density_g_per_cm3": 6.33, "volume_Å3_per_atom": 15.8, "magnetic_order": "antiferromagnetic", "kind_of_order_is_decided_in_this_method": true, "net_moment_μB_per_formula_unit": 0.0, "dimensions_of_bonding": 3, "is_polar": false, "nearest_neighbours_Å": {"Ti–Zn": 2.66, "Zr–Zn": 2.82}, "neighbours": {"Zr": "8 Zn (4 at 2.82 and 4 at 2.83 Å) and 6 Ti (4 at 3.10 and 2 at 3.18 Å)", "Ti1": "8 Zn (4 at 2.66 and 4 at 2.74 Å), 2 Zr at 3.18 Å and 4 Ti at 3.19 Å", "Ti2": "8 Zn (2 at 2.69 and 6 at 2.70 Å) and 6 Ti (2 at 3.16, 2 at 3.18 and 2 at 3.19 Å)", "Ti3": "8 Zn (2 at 2.71, 2 at 2.77 and 4 at 2.79 Å), 2 Zr at 3.10 Å and 4 Ti (2 at 3.16 and 2 at 3.18 Å)", "Zn1": "6 Ti (2 at 2.66, 2 at 2.70 and 2 at 2.77 Å), 2 Zr at 2.83 Å and 5 Zn (1 at 2.88 and 4 at 3.19 Å)", "Zn2": "7 Ti at 2.69 to 2.79 Å, 1 Zr at 2.82 Å and 5 Zn (1 at 3.03, 2 at 3.08 and 2 at 3.19 Å)"}, "lowest_mixture_of_other_formulas": [{"formula": "TiZn", "space_group": "P4/mmm", "share_of_atoms": 0.833, "formation_energy_eV_per_atom": -0.263, "structure_is_by_analogy": true}, {"formula": "ZrZn", "space_group": "Pm-3m", "share_of_atoms": 0.167, "formation_energy_eV_per_atom": -0.322, "structure_is_from": "the Materials Project"}], "energy_above_that_mixture_meV_per_atom": 38}, "notes_on_the_results": {"notes": ["Only some starts reach its moments, and DFT often gives such a metal moments that the real one lacks, so this one's may not be real."]}, "run_times": {"relaxation_and_ground_state": ["The learned potential PET-MAD, first guess at the structure, which DFT may not use (12 atoms): 10 s on 4 vCPUs (AMD EPYC).", "r²SCAN single point, 10 runs (12 atoms): from 10 s (200 k-points, light settings) to 35 s (200 k-points, spin-polarised, light settings) on 4 vCPUs (AMD EPYC), summing to 3.4 min.", "r²SCAN single point, 10 runs: from 12 s (12 atoms, 480 k-points) to 53 s (24 atoms, 120 k-points, spin-polarised, light settings) on 16 vCPUs (AMD EPYC), summing to 5.2 min.", "r²SCAN relaxation, 3 runs (12 atoms, 5 steps): from 10 s (192 k-points) to 85 s (480 k-points, spin-polarised) on 16 vCPUs (AMD EPYC), summing to 1.8 min.", "r²SCAN single point with band energies, 3 runs (12 atoms, 480 k-points, spin-polarised): from 30 s (bands at 22 k-points) to 91 s (bands at 642 k-points) on 16 vCPUs (AMD EPYC), summing to 2.8 min.", "Together these used 2.9 vCPU-hours."]}}